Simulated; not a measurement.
{"formula": "CsCuCrF6", "space_group": "Imma", "property": "magnetic ground state among collinear orders", "method": {"name": "r²SCAN+U (U = 1 eV on Cr)", "program": "dft", "known_error": "On oxides and halides with a U in our tests, it told rightly whether a magnet has a net moment or is an antiferromagnet in 158 of 184, missed measured ordered moments by 0.3 μB on average, and gave an order to 10 of 11 that really have none. Its competing phases and elements may have used any of our builds. Put on one zero, their energies agreed within 0.13 meV per atom in nine of ten, but about one magnetic run in fifty ended in another state."}, "notes": ["The moments are spins alone, and a site's is that within a sphere whose radius is about 0.4 of its atom's shortest bond.", "A label such as F1 counts that element's sites, in the structure's order."], "caution": "Some of these results are doubtful; see the notes after them.", "structure": {"cell": {"a": 7.066, "b": 7.379, "c": 10.552}, "sites": [["Cs", "4e", 0, 0.25, 0.6202], ["Cu", "4c", 0.25, 0.25, 0.25], ["Cr", "4a", 0, 0, 0], ["F", "4e", 0, 0.25, 0.3138], ["F", "4e", 0, 0.25, 0.9433], ["F", "16j", 0.1926, 0.0457, 0.1211]], "relaxed_in": "r²SCAN+U (U = 1 eV on Cr)", "starting_structure": "a calculated one from the Materials Project"}, "values": {"magnetic_order": "antiferromagnetic", "kind_of_order_is_decided_in_this_method": true, "net_moment_μB_per_formula_unit": 0.0, "site_moments_μB": {"Cu": [0.78, -0.78], "Cr": [2.39, -2.39], "F1": [0.11, -0.11, 0.0], "F3": [0.03, -0.03, 0.0]}, "list_of_orders": [{"order": "the ground state's order (spins opposed in half of the Cu–Cu pairs at 3.53 Å, 3/4 of the Cr–Cu pairs at 3.67 Å and half of the Cr–Cr pairs at 3.69 Å)", "energy_meV_per_magnetic_atom": -11.2}, {"order": "spins opposed in half of the Cu–Cu pairs at 3.53 Å, 3/4 of the Cr–Cu pairs at 3.67 Å and none of the Cr–Cr pairs at 3.69 Å", "energy_meV_per_magnetic_atom": -11.0}, {"order": "spins opposed in half of the Cu–Cu pairs at 3.53 Å, half of the Cr–Cu pairs at 3.67 Å and all of the Cr–Cr pairs at 3.69 Å", "energy_meV_per_magnetic_atom": -10.0}, {"order": "Cr opposed to Cu (spins opposed in none of the Cu–Cu pairs at 3.53 Å, all of the Cr–Cu pairs at 3.67 Å and none of the Cr–Cr pairs at 3.69 Å)", "energy_meV_per_magnetic_atom": -6.7}, {"order": "parallel spins", "energy_meV_per_magnetic_atom": 0}]}, "ground_state": {"method": "r²SCAN+U", "program": "dft", "energy_above_hull_meV_per_atom": 0}, "notes_on_the_results": {"notes": ["By their coarse meshes of k-points, the list's energies can be several meV off.", "In a separate calculation of its elastic constants at 0 K, a strain lowered the structure's energy, so it came out mechanically unstable. These values are for it undistorted.", "Spins are opposed in half of the Cu–Cu pairs at 3.53 Å and in 3/4 of the Cr–Cu pairs at 3.67 Å. The pairs that F bridges at over 140° are Cr–F–Cr at 3.69 Å (144°), half opposed.", "This is the lowest state found from 15 collinear starts. The list's distances and energies, per Cu or Cr atom, are from rougher runs with fewer k-points, on the structure relaxed from parallel spins. With the two compared states relaxed and with the full k-points, this state lies 12.0 meV per Cu or Cr atom below parallel spins. The list leaves out further states, from −8.0 up.", "In its magnetic order, a distortion strains the crystal by up to 0.2% and shifts atoms by up to 0.02 Å, which is averaged out in the structure that is given.", "The crystal has moments on Cu, which has no U, and in our tests on such compounds the gap in r²SCAN+U was typically a third of HSE06's."]}}